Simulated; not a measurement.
{"formula": "Ba4Ti3O10", "space_group": "Fmm2", "property": "Seebeck coefficient against doping and temperature", "of": {"carriers": "electrons"}, "method": {"name": "Boltzmann equation at a constant relaxation time, on HSE06's bands with spin–orbit coupling, as our own script fitted them to its levels and r²SCAN's", "program": "The DFT code and BoltzTraP2 26.3.1", "known_error": "In our only tests with gaps over 1 eV in r²SCAN, on three oxides and TiCoSb, whose gaps reach 2.2 eV, it fell short of all 14 measured coefficients, typically by a third. Our checks add no k-points between the lines that a note describes, so a value can occasionally be off by several times what they show, above all where many bands cross near an edge, as in a supercell."}, "notes": ["Each mass is that of one parabolic band with as many electrons and the same conductivity or Seebeck coefficient.", "While one sign of carrier conducts, the coefficient depends on how the relaxation time changes with energy, and not on its length. The second set of values has scattering in proportion to the density of states, which in doped crystals missed measurements by more, nearly always falling short, and sometimes had the wrong sign.", "Doping only moves the Fermi level in the static crystal's bands, which is crude at 10²¹ per cm³. Phonon drag and polarons are left out, and whether the crystal can be so doped or so heated isn't calculated.", "The remaining notes are on the crystal's structure and ground state.", "The gap in r²SCAN is typically 20 to 30% too narrow, by our tests."], "caution": "Some of these results are doubtful; see the notes after them.", "values": {"net_doping_per_cm3": [1e+18, 1e+19, 1e+20, 1e+21], "seebeck_coefficient_microvolt_per_K": {"300 K": [-589, -391, -192, -40], "600 K": [-652, -454, -257, -93], "900 K": [-706, -508, -312, -144]}, "seebeck_coefficient_with_scattering_by_density_of_states_microvolt_per_K": {"300 K": [-587, -388, -190, 3], "600 K": [-632, -434, -234, -27], "900 K": [-660, -462, -262, -67]}, "seebeck_coefficient_by_axis_microvolt_per_K": {"a": {"300 K": [-596, -397, -199, -44], "600 K": [-661, -463, -265, -101], "900 K": [-716, -518, -322, -153]}, "b": {"300 K": [null, null, null, -174], "600 K": [null, null, null, -189], "900 K": [null, null, null, -207]}, "c": {"300 K": [-586, -387, -189, -32], "600 K": [-646, -447, -250, -84], "900 K": [-697, -498, -302, -135]}}, "conductivity_over_relaxation_time_1e18_per_ohm_m_s": {"300 K": [0.023, 0.23, 2.3, 21], "600 K": [0.022, 0.22, 2.2, 19], "900 K": [0.021, 0.21, 2.0, 18]}, "conductivity_over_relaxation_time_by_axis_1e18_per_ohm_m_s": {"a": {"300 K": [0.024, 0.24, 2.5, 26], "600 K": [0.025, 0.25, 2.5, 24], "900 K": [0.024, 0.24, 2.4, 23]}, "b": {"300 K": [null, null, null, 1.1], "600 K": [null, null, null, 1.2], "900 K": [null, null, null, 1.2]}, "c": {"300 K": [0.044, 0.44, 4.4, 35], "600 K": [0.041, 0.41, 4.1, 33], "900 K": [0.037, 0.37, 3.6, 30]}}, "fermi_level_above_the_conduction_band_bottom_eV": {"300 K": [-0.12, -0.06, 0.01, 0.19], "600 K": [-0.28, -0.16, -0.04, 0.17], "900 K": [-0.47, -0.29, -0.1, 0.14]}, "conductivity_mass_in_electron_masses": {"300 K": [1.2, 1.2, 1.2, 1.4], "600 K": [1.3, 1.3, 1.3, 1.5], "900 K": [1.4, 1.4, 1.4, 1.6]}, "seebeck_mass_in_electron_masses": {"300 K": [2.1, 2.1, 1.9, 1.3], "600 K": [1.7, 1.7, 1.7, 1.7], "900 K": [1.7, 1.7, 1.7, 1.9]}, "highest_power_factor_over_relaxation_time_1e10_W_per_m_K2_s": {"300 K": 8.6, "600 K": 18, "900 K": 38}, "doping_at_that_power_factor_per_cm3": {"300 K": 1e+20, "600 K": 3e+20, "900 K": 1e+21}, "seebeck_coefficient_at_that_power_factor_microvolt_per_K": {"300 K": -170, "600 K": -159, "900 K": -144}, "gap_of_these_bands_eV": 3.84}, "structure": {"cell": {"a": 5.701, "b": 29.168, "c": 5.722}, "sites": [["Ba", "8c", 0, 0.0677, 0], ["Ba", "8c", 0, 0.2016, 0.0016], ["Ti", "4a", 0, 0, 0.4855], ["Ti", "8c", 0, 0.1374, 0.4879], ["O", "8c", 0, 0.068, 0.5158], ["O", "8c", 0, 0.2036, 0.5152], ["O", "8d", 0.244, 0, 0.2691], ["O", "16e", 0.2446, 0.1369, 0.2669]], "relaxed_in": "r²SCAN", "starting_structure": "a calculated one from the Materials Project"}, "ground_state": {"method": "r²SCAN", "program": "dft", "energy_above_hull_meV_per_atom": 3, "magnetic_order": "none"}, "notes_on_the_results": {"notes": ["The bands are r²SCAN's, corrected by a fit to HSE06's own levels at 36 k-points. Near the edges the fit misses a point that is left out of it by about 3 meV, on average.", "The bands have a gap of 3.84 eV, against a gap of 2.73 eV in r²SCAN with spin–orbit coupling.", "The sums count the calculated bands' states within 1.2 eV of the band edges, with BoltzTraP2's limit on the Fermi function's argument (fd._FD_XMAX) set to 60. For the second set, our script finds the mean squared velocity at each energy in bins of 0.005 meV, on up to eight randomly shifted k-meshes.", "BoltzTraP2 interpolated the bands from 788 k-points that symmetry leaves distinct, and misses further points near the edges by about 1 meV. The crystal's lattice planes lie up to 14.6 Å apart, so each k-point near a band edge was put on a line of 16 across the zone, at right angles to those planes. As a check, the sums were repeated with lines of half as many, and with a Fourier series that is smoother from one line to the next, each time with other random shifts. That changes the given tables of Seebeck coefficients and conductivities by 2% or less, with a coefficient's size taken as at least 86 μV/K and at most 500. The values along an axis are null wherever it conducts under 2% as well as the best, since the fit's errors of a few meV can exceed the bands' own dispersion along it.", "The values without an axis are for grains of all orientations side by side. It can conduct under 5% as well along b as it does at best, so the coefficient there is of little use.", "The highest power factor is sought among the dopings of 10¹⁷ to 10²¹ per cm³ that give the coefficient the carriers' own sign, and leave the Fermi level within 0.5 eV of the gap. At 900 K it is still rising at one of those limits."]}, "run_times": {"this_property": ["r²SCAN+SOC single point with band energies, 12 runs (17 atoms, 40 k-points): from 18 s (bands at 6 k-points) to 3.5 min (bands at 96 k-points) on 16 vCPUs, summing to 19 min.", "Gaussian-process model of a hybrid's correction to the bands, 3 runs: 2 to 3 s each on 4 vCPUs (AMD EPYC), summing to 7 s.", "HSE06+SOC single point with band energies, 2 runs (17 atoms, 15 k-points, light settings): 4.0 min (bands at 12 k-points) and 5.6 min (bands at 18 k-points) on 16 vCPUs (AMD EPYC).", "BoltzTraP2, band interpolation and Boltzmann transport, 3 runs (17 atoms, 36 bands): from 45 s (431 irreducible k-points) to 70 s (788 irreducible k-points) on 4 vCPUs (AMD EPYC), summing to 3.0 min.", "Together these used 7.9 vCPU-hours."]}}